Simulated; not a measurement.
{"formula": "Al2AmBr8", "space_group": "P2/c", "property": "Bader charges", "method": {"name": "r²SCAN+rVV10, with Bader's analysis of the density", "program": "our DFT code", "known_error": "In our tests on over 100 crystals, our DFT code's and VASP's mean charges of an element differed by 0.01 e in the median, and by about 0.3 e at most, in perchlorates, where our DFT code's match a calculation with all the electrons."}, "notes": ["A Bader charge is not an oxidation state: in a salt it's usually smaller, and in an alloy it also counts how the atoms share the space.", "Our own script averages the atoms' charges, and gives any maximum of the density on a bond between two like atoms of a non-metal or metalloid to those atoms.", "The values leave out spin–orbit coupling.", "The remaining notes are on the crystal's structure and ground state.", "Nearly all the compounds of Am from which the hull is built are copies of like elements' compounds, so a missing competing phase is likelier than usual.", "In our tests against measurement, r²SCAN bound trivalent americium too weakly, by about 0.8 eV for each Am atom, and tetravalent by 0.4. So it can make americium divalent where it really isn't.", "r²SCAN puts the filled 5f levels of americium too high and the empty ones too low, so the real gap may be much wider than r²SCAN's, as it was by 1.5 to 2 eV in our tests of three dioxides.", "With spin–orbit coupling a gap in r²SCAN+rVV10 is usually too narrow, so it needn't be nearer the real one than the gap without.", "r²SCAN+rVV10 can choose the wrong magnetic order, or give one to a crystal that really has none."], "caution": "The crystal's structure or ground state is in some doubt; see the notes after the results.", "structure": {"cell": {"a": 7.124, "b": 7.328, "c": 13.472, "beta": 92.56}, "sites": [["Al", "4g", 0.1756, 0.2459, 0.4141], ["Am", "2e", 0, 0.6642, 0.25], ["Br", "4g", 0.1324, 0.3312, 0.1187], ["Br", "4g", 0.2646, 0.0106, 0.828], ["Br", "4g", 0.2344, 0.172, 0.5796], ["Br", "4g", 0.3509, 0.4965, 0.3679]], "relaxed_in": "r²SCAN+rVV10", "starting_structure": "a guess, made by putting other elements into another crystal's structure, with its cell estimated from like compounds, by learned potentials and a fit to DFT's volumes"}, "values": {"mean_charges_e": {"Al": 2.36, "Am": 1.51, "Br": -0.78}, "mean_basin_volumes_Å3": {"Al": 5.3, "Am": 24.0, "Br": 38.8}}, "ground_state": {"method": "r²SCAN+rVV10", "program": "our DFT code", "energy_above_hull_meV_per_atom": 0, "magnetic_order": "ferromagnetic", "kind_of_order_is_decided_in_this_method": false}, "notes_on_the_results": {"notes": ["The remaining notes are on the crystal's structure and ground state.", "The magnetic order is undecided, since the lowest states are too close to rank with confidence. The spins lie 7.1 Å or more apart and hardly couple, so they would be paramagnetic at all but the lowest temperatures.", "The gap depends on the order: in r²SCAN+rVV10 and on the same k-points, another state, with opposed spins and no net moment, has a gap that is 0.09 eV wider."]}, "run_times": {"this_property": ["Our DFT code, r²SCAN+rVV10 single point with Bader charges (22 atoms, 64 k-points, spin-polarised): 54 s on 16 vCPUs (AMD EPYC)."]}}